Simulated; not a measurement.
{"formula": "ScCo2Si2", "space_group": "I4/mmm", "property": "surface energy and work function", "of": {"face": "(0 0 1)", "terminations": ["Sc, with Si at 1.19 Å beneath it as cut", "Si, with 2 Co at 1.19 Å beneath it as cut"]}, "method": {"name": "r²SCAN on a slab", "program": "dft", "known_error": "In our r²SCAN tests, work functions were 0.2 eV too low on average and up to 0.7 (37 faces of 16 crystals), and five elements' mean surface energies within 21% of measurement; compounds' are untested."}, "notes": ["The slab has no spin, so any moment that Co would take up at the face is left out.", "The surface stress is rough: in our test on one face of a metal, it went from 0.8 to 1.9 N/m with the mesh and the thickness.", "The cut breaks 28.5 Sc–Co (3.03 Å), 28.5 Sc–Si (2.90 Å) and 7.1 Si–Si (2.38 Å) bonds per nm², for the two new faces together.", "The slab's two sides differ, so its energy and stress are their means, and any pair of numbers is in the order of the terminations.", "The slab is bare and stoichiometric. A learned potential (PET-OMat) chose its cut and starting positions, from which r²SCAN relaxed it, with its middle held. A reconstruction may have been missed, and no other thickness was tried."], "values": {"mean_surface_energy_J_per_m2": 1.87, "work_function_eV": [3.08, 4.57], "mean_tensile_surface_stress_averaged_over_directions_N_per_m": -0.4, "outer_atoms_move_out_from_slab_middle_A": [{"Sc": -0.41}, {"Si": -0.1}]}, "structure": {"cell": {"a": 3.747, "c": 9.54}, "sites": [["Sc", "2a", 0, 0, 0], ["Co", "4d", 0, 0.5, 0.25], ["Si", "4e", 0, 0, 0.3752]], "relaxed_in": "r²SCAN", "starting_structure": "a calculated one from the Materials Project", "slab": {"atoms": 15, "thickness_A": 14.3, "surface_cell": {"a": 3.75, "b": 3.75, "gamma": 90.0}}}, "ground_state": {"method": "r²SCAN", "program": "dft", "energy_above_hull_meV_per_atom": 0, "magnetic_order": "none"}, "notes_on_the_results": {"notes": ["Another cut of this face gives 1.95 J/m²."]}, "run_times": {"this_property": ["The learned potential PET-OMat, first guess at the structure, which DFT may not use (5 atoms): 9 s on 4 vCPUs (AMD EPYC).", "The learned potential PET-OMat, screening and relaxations of candidate slabs, 3 runs (at most 112 atoms): from 33 s (1 face) to 95 s (13 faces) on 16 vCPUs, summing to 2.9 min.", "r²SCAN relaxation in a fixed cell, 3 runs (cell with vacuum): from 8 s (15 atoms, 100 k-points, 4 steps) to 62 s (40 atoms, 40 k-points, 6 steps) on 16 vCPUs (AMD EPYC), summing to 1.9 min.", "r²SCAN relaxation in a fixed cell, 2 runs (30 atoms, 50 k-points, cell with vacuum): 4 s (4 steps) and 4 s (5 steps) on one H100 GPU.", "r²SCAN single point, 7 runs: from 35 s (5 atoms, 3,150 k-points) to 2.8 min (30 atoms, 120 k-points, cell with vacuum) on 4 vCPUs, summing to 8.2 min.", "r²SCAN single point, 3 runs: from 22 s (10 atoms, 1,710 k-points) to 62 s (40 atoms, 90 k-points, cell with vacuum) on 16 vCPUs (AMD EPYC), summing to 2.3 min.", "Together these used 2.5 vCPU-hours and 8 s of an H100.", "These runs were for 5 cuts of its faces together."]}}